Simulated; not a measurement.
{"material": "amorphous Ge₂Nd₂O₇ on 4H-SiC", "family": "amorphous insulators on GaN and silicon carbide", "design": {"channel": "4H-SiC", "host": "Ge", "guest": "Nd", "share": 0.5, "nitrogen": 0}, "what": "one cell of amorphous Ge₂Nd₂O₇", "formula": "Nd18Ge18O63", "method": "Quenched from the melt with the learned potential PET-MAD, which also gave the vibrations, and relaxed with its cell in r²SCAN (our DFT code). The gap with vibrations is from one snapshot, so its difference from the gap at rest is noisy. A gap is at Γ. It passes over one filled level for every 20 anions, and up to as many empty ones that are spread over fewer than ten atoms. The optical permittivity is from r²SCAN in VASP.", "check_against_measurements": {"summary": "Barriers for holes were compared with 18 photoemission values from three groups, mostly of simple oxides on GaN. A change of insulator within one group's values was 0.63 eV off, against 1.03 eV for predicting no change, but among the metal oxides alone it was hardly better than predicting no change. Barriers for electrons failed the same check (1.6 eV off, no better than no change), and oxynitrides, the interface's own dipole and the other properties are unchecked.", "properties": {"barrier for holes": {"bar": "missed, with an error in a change of 0.63 eV, where 0.5 was allowed and predicting no change gives 1.03", "least_change_taken_as_resolved": "0.65 eV"}}, "failed": {"barrier for electrons": "an error in a change of 1.63 eV, against a bar of 0.50 and 1.60 for predicting no change"}}, "known_limit": "Against 12 measured cases on GaN and SiC, ten of this method's conduction edges were within about 0.8 eV, as often high as low. MgO's was about 3 eV too low, and that of an oxide of Al and Ti 1.5 eV too high. So a change in the barrier for electrons between insulators was no better than predicting none. Where our DFT code holds a lanthanide's 4f shell in the core, it uses pslibrary's PAW files with an added f projector. That projector was set by agreement with VASP, so a repeat in VASP isn't wholly independent.", "caveats": ["The learned potential treated Nd as La. DFT has Nd with its 4f shell in the core, so the edges leave out any 4f levels.", "By our own rule, a cell is partly crystallised if its cations' strongest Bragg peak is over half a perfect crystal's. Glassy ones have 0.15 to 0.4 of it, and some lie between.", "The hybrid's gaps of these glasses can miss those of real films by about 2 eV either way. Silica's is 9.9 eV against a measured 8.9 (Afanas'ev and Stesmans, 2000), and MgO's barriers on GaN are 2.3 eV for holes and 0.1 for electrons, against a measured 1.2 and 2.8 (Supardan and colleagues, 2019)."], "quench_ps": 14.1, "partly_crystallised": false, "density_g_cm3": 5.52, "optical_permittivity_zz": 3.521, "gap_ev": {"r2scan": 3.575, "hse06": 4.648, "dielectric_dependent_pbe0": 5.72, "dielectric_dependent_pbe0_with_vibrations": 5.159}, "cations": {"Ge": {"anions_around": 4.278, "median_bond_angstrom": 1.762}, "Nd": {"anions_around": 7.278, "median_bond_angstrom": 2.459}}, "largest_force_left_ev_angstrom": 0.038, "structure_from_learned_potential": {"lattice_angstrom": [[11.618, 0.0, 0.0], [0.0, 11.618, 0.0], [0.0, 0.0, 11.618]], "sites_fractional": [["O", 0.7983, 0.7104, 0.1084], ["Ge", 0.3432, 0.2251, 0.6662], ["Ge", 0.3929, 0.8517, 0.7619], ["Ge", 0.958, 0.3233, 0.6596], ["O", 0.4967, 0.7954, 0.8607], ["O", 0.45, 0.9497, 0.4929], ["O", 0.3477, 0.3725, 0.7029], ["Ge", 0.2685, 0.0028, 0.1598], ["Ge", 0.1831, 0.5785, 0.9083], ["Nd", 0.5067, 0.9167, 0.266], ["O", 0.8862, 0.6431, 0.6324], ["O", 0.3226, 0.5776, 0.8473], ["Ge", 0.9468, 0.1774, 0.8716], ["Nd", 0.3413, 0.5471, 0.3289], ["O", 0.8536, 0.3906, 0.7408], ["O", 0.5308, 0.734, 0.1687], ["O", 0.0246, 0.9178, 0.7446], ["O", 0.6604, 0.6159, 0.5117], ["Nd", 0.8285, 0.0752, 0.4349], ["O", 0.822, 0.125, 0.814], ["Nd", 0.6974, 0.2453, 0.6866], ["Ge", 0.8778, 0.3901, 0.0577], ["O", 0.9856, 0.4958, 0.0913], ["O", 0.3371, 0.0572, 0.2808], ["O", 0.7777, 0.4719, 0.985], ["Nd", 0.6953, 0.1571, 0.1856], ["O", 0.2222, 0.4083, 0.429], ["Nd", 0.0851, 0.0695, 0.6086], ["O", 0.6709, 0.0414, 0.6076], ["Ge", 0.8375, 0.3879, 0.3354], ["O", 0.576, 0.2392, 0.8444], ["O", 0.8342, 0.4453, 0.4893], ["Nd", 0.0152, 0.7883, 0.5263], ["O", 0.894, 0.2086, 0.589], ["O", 0.9229, 0.7687, 0.9012], ["O", 0.2865, 0.0761, 0.0297], ["O", 0.317, 0.8638, 0.1389], ["Ge", 0.1257, 0.4463, 0.1355], ["O", 0.1226, 0.6061, 0.4841], ["O", 0.4743, 0.9756, 0.7285], ["O", 0.7622, 0.9323, 0.9632], ["O", 0.3525, 0.7724, 0.6396], ["Nd", 0.1019, 0.8876, 0.9222], ["O", 0.016, 0.8456, 0.3245], ["O", 0.5923, 0.346, 0.1422], ["O", 0.1731, 0.6965, 0.9974], ["Ge", 0.0848, 0.4623, 0.4536], ["O", 0.4263, 0.5164, 0.1298], ["O", 0.5692, 0.5902, 0.9389], ["Ge", 0.5585, 0.537, 0.5892], ["O", 0.092, 0.5687, 0.79], ["O", 0.5076, 0.6164, 0.7107], ["Nd", 0.4858, 0.4125, 0.8586], ["O", 0.8757, 0.0413, 0.2338], ["O", 0.0496, 0.1135, 0.4256], ["O", 0.6507, 0.0344, 0.3316], ["O", 0.7619, 0.2628, 0.3696], ["O", 0.145, 0.3013, 0.1586], ["O", 0.6025, 0.4185, 0.6676], ["Ge", 0.8115, 0.5925, 0.5108], ["O", 0.9731, 0.8623, 0.1006], ["O", 0.7932, 0.5158, 0.2656], ["O", 0.3587, 0.7573, 0.3902], ["O", 0.8755, 0.6836, 0.4104], ["O", 0.2486, 0.1841, 0.5593], ["Nd", 0.6466, 0.5668, 0.1356], ["Nd", 0.4744, 0.0896, 0.9344], ["Nd", 0.2066, 0.2091, 0.3461], ["Nd", 0.2669, 0.545, 0.6461], ["O", 0.4823, 0.1808, 0.6083], ["Ge", 0.5886, 0.6807, 0.8217], ["Nd", 0.8211, 0.9151, 0.7546], ["O", 0.0432, 0.2371, 0.7612], ["Ge", 0.8424, 0.8237, 0.0206], ["O", 0.7238, 0.7209, 0.7842], ["Ge", 0.4428, 0.3607, 0.1415], ["O", 0.044, 0.0865, 0.9378], ["Ge", 0.3302, 0.8482, 0.5021], ["O", 0.2914, 0.8842, 0.8607], ["O", 0.3706, 0.3411, 0.27], ["Ge", 0.9956, 0.9558, 0.2246], ["O", 0.3942, 0.2973, 0.0103], ["O", 0.1961, 0.9055, 0.5275], ["O", 0.9557, 0.2997, 0.9623], ["O", 0.5431, 0.0474, 0.1079], ["O", 0.3137, 0.1637, 0.8005], ["O", 0.1642, 0.5597, 0.2242], ["Nd", 0.8822, 0.5798, 0.8239], ["O", 0.4305, 0.5278, 0.5133], ["O", 0.1204, 0.0326, 0.186], ["O", 0.1879, 0.4506, 0.9928], ["Nd", 0.3881, 0.7115, 0.0359], ["Nd", 0.1928, 0.2355, 0.9591], ["Ge", 0.5229, 0.0341, 0.5952], ["O", 0.8508, 0.3112, 0.1798], ["O", 0.0656, 0.4065, 0.5957], ["O", 0.9972, 0.4147, 0.3391], ["O", 0.8935, 0.9362, 0.5628], ["Nd", 0.957, 0.6608, 0.2324]]}, "structure_after_r2scan": {"lattice_angstrom": [[11.676, -0.288, -0.024], [-0.288, 11.034, -0.057], [-0.024, -0.057, 11.475]], "sites_fractional": [["O", 0.8153, 0.7227, 0.1278], ["Ge", 0.3274, 0.2195, 0.6688], ["Ge", 0.411, 0.8145, 0.7565], ["Ge", 0.9361, 0.3464, 0.6209], ["O", 0.5191, 0.8248, 0.8859], ["O", 0.4417, 0.9539, 0.4847], ["O", 0.3357, 0.3683, 0.7213], ["Ge", 0.2634, 0.9977, 0.1583], ["Ge", 0.1915, 0.5749, 0.8914], ["Nd", 0.4891, 0.9059, 0.2683], ["O", 0.8827, 0.6366, 0.6395], ["O", 0.335, 0.583, 0.8408], ["Ge", 0.9359, 0.2005, 0.8403], ["Nd", 0.3557, 0.5689, 0.3276], ["O", 0.8535, 0.3887, 0.743], ["O", 0.5011, 0.687, 0.1981], ["O", 0.0522, 0.8855, 0.7331], ["O", 0.6653, 0.6172, 0.5114], ["Nd", 0.8049, 0.0532, 0.4455], ["O", 0.802, 0.1359, 0.8084], ["Nd", 0.6845, 0.2582, 0.6922], ["Ge", 0.8938, 0.3934, 0.0579], ["O", 0.0055, 0.5003, 0.0991], ["O", 0.3513, 0.0671, 0.2651], ["O", 0.7969, 0.4816, 0.9872], ["Nd", 0.726, 0.0902, 0.1589], ["O", 0.2306, 0.4161, 0.428], ["Nd", 0.0745, 0.076, 0.616], ["O", 0.657, 0.0638, 0.5934], ["Ge", 0.8313, 0.3647, 0.3241], ["O", 0.5593, 0.2282, 0.8417], ["O", 0.8261, 0.4212, 0.508], ["Nd", 0.023, 0.7802, 0.5497], ["O", 0.8866, 0.2012, 0.5796], ["O", 0.9378, 0.7832, 0.9162], ["O", 0.2557, 0.0439, 0.0121], ["O", 0.3104, 0.8525, 0.1433], ["Ge", 0.1579, 0.4601, 0.1259], ["O", 0.1393, 0.6234, 0.4773], ["O", 0.4666, 0.9644, 0.7219], ["O", 0.799, 0.9592, 0.0082], ["O", 0.3296, 0.7576, 0.6324], ["Nd", 0.1263, 0.8799, 0.9177], ["O", 0.0444, 0.845, 0.3511], ["O", 0.5411, 0.4112, 0.0826], ["O", 0.1797, 0.6824, 0.001], ["Ge", 0.095, 0.4784, 0.4184], ["O", 0.3229, 0.5045, 0.1154], ["O", 0.5718, 0.6008, 0.9439], ["Ge", 0.5541, 0.5676, 0.6033], ["O", 0.099, 0.5866, 0.7735], ["O", 0.5275, 0.6946, 0.7073], ["Nd", 0.4808, 0.4106, 0.874], ["O", 0.883, 0.0083, 0.2547], ["O", 0.0443, 0.0957, 0.4124], ["O", 0.6579, 0.9893, 0.3156], ["O", 0.7568, 0.2311, 0.357], ["O", 0.1682, 0.3062, 0.1566], ["O", 0.594, 0.4571, 0.7004], ["Ge", 0.8119, 0.5812, 0.5126], ["O", 0.0191, 0.8594, 0.1166], ["O", 0.7688, 0.4976, 0.283], ["O", 0.3466, 0.769, 0.3817], ["O", 0.8922, 0.668, 0.4149], ["O", 0.237, 0.1911, 0.5506], ["Nd", 0.663, 0.5763, 0.1389], ["Nd", 0.4512, 0.0689, 0.9265], ["Nd", 0.2291, 0.2156, 0.3438], ["Nd", 0.2496, 0.5283, 0.6303], ["O", 0.467, 0.1896, 0.611], ["Ge", 0.6097, 0.7101, 0.843], ["Nd", 0.8584, 0.9248, 0.782], ["O", 0.0378, 0.2616, 0.7387], ["Ge", 0.8825, 0.843, 0.0509], ["O", 0.7482, 0.7366, 0.8072], ["Ge", 0.4048, 0.3636, 0.1289], ["O", 0.0182, 0.0731, 0.8779], ["Ge", 0.3156, 0.8509, 0.5041], ["O", 0.312, 0.8443, 0.8639], ["O", 0.3924, 0.3442, 0.2764], ["Ge", 0.0239, 0.9878, 0.2948], ["O", 0.3681, 0.2715, 0.0052], ["O", 0.1931, 0.9225, 0.5315], ["O", 0.9631, 0.2894, 0.9666], ["O", 0.5417, 0.0214, 0.0927], ["O", 0.2808, 0.1342, 0.789], ["O", 0.1563, 0.5559, 0.2561], ["Nd", 0.895, 0.5872, 0.8293], ["O", 0.4288, 0.5449, 0.5246], ["O", 0.1332, 0.0563, 0.2064], ["O", 0.1682, 0.4359, 0.9629], ["Nd", 0.3865, 0.7087, 0.0282], ["Nd", 0.1724, 0.2222, 0.9501], ["Ge", 0.511, 0.04, 0.5942], ["O", 0.8397, 0.2999, 0.1669], ["O", 0.0588, 0.4237, 0.5676], ["O", 0.9853, 0.405, 0.334], ["O", 0.8987, 0.9405, 0.5829], ["Nd", 0.9835, 0.6788, 0.2379]]}, "run_times": ["r²SCAN and HSE06 on the channel's crystal in our DFT code (8 atoms): 8 s on 16 vCPUs (Intel Xeon).", "melt, quench and vibrations of the glass with PET-MAD, 6 runs (99 atoms): 1,148 to 1,833 s each on 4 vCPUs (AMD EPYC, Intel Xeon).", "r²SCAN relaxation of the glass in our DFT code, 6 runs (99 atoms): 255 to 538 s each on 16 vCPUs (AMD EPYC).", "levels of the glass in our DFT code, once with HSE06 and twice with dielectric-dependent PBE0, 6 runs (99 atoms): 263 to 742 s each on 16 vCPUs (AMD EPYC, Intel Xeon).", "melt and quench of the insulator on the channel with PET-MAD, 10 runs (279 atoms): 1,009 to 1,935 s each on 16 vCPUs (AMD EPYC).", "r²SCAN relaxation of the stack in our DFT code, 10 runs (375 atoms): 256 to 653 s each on 16 vCPUs (AMD EPYC, Intel Xeon)."]}